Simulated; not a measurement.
{"formula": "Sc2RhZn", "space_group": "Fm-3m", "property": "plasma frequency and Fermi velocity", "method": {"name": "r²SCAN", "program": "The DFT code and BoltzTraP2 26.3.1", "known_error": "In our tests on 28 metals, its plasma frequencies missed the measured ones by 13% in the median and were mostly too high, most of all in the magnets Fe and FeSn, at 1.7 and 2.6 times the measured."}, "notes": ["BoltzTraP2 interpolated the bands from 256 irreducible k-points. The sums over the Fermi surface are at 300 K, without spin–orbit coupling. The plasma frequency is Drude's, unscreened. All electrons are taken to have one mean free path λ, which isn't calculated. Correlations that make electrons heavier are left out."], "values": {"plasma_frequency_eV": 5.44, "rms_fermi_velocity_1e5_m_per_s": 5.96, "resistivity_times_mean_free_path_1e-16_ohm_m2": 10.1}, "structure": {"cell": {"a": 6.535}, "sites": [["Sc", "8c", 0.25, 0.25, 0.25], ["Rh", "4a", 0, 0, 0], ["Zn", "4b", 0.5, 0.5, 0.5]], "relaxed_in": "r²SCAN", "starting_structure": "a calculated one from the Alexandria database"}, "ground_state": {"method": "r²SCAN", "program": "dft", "energy_above_hull_meV_per_atom": 39, "magnetic_order": "none"}, "notes_on_the_results": {"notes": ["On their own k-mesh, these sums have 0.55 states per eV and atom at the Fermi level.", "The remaining notes are on the crystal's structure and ground state.", "Another structure of this formula, one built by analogy with a form of Sc₂RhCu, in space group Pmma, lies 30 meV per atom below the crystal."]}, "run_times": {"this_property": ["r²SCAN single point with band energies, 5 runs (4 atoms, 9×9×9 k-mesh): from 6 s to 14 s (both of those: bands at 320 k-points) on 4 vCPUs, summing to 55 s.", "BoltzTraP2, band interpolation and Boltzmann transport, 3 runs (4 atoms, 4 bands): from 8 s (45 irreducible k-points) to 10 s (104 irreducible k-points) on 4 vCPUs (AMD EPYC), summing to 26 s.", "Together these used 5.4 vCPU-minutes."]}}